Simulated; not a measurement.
{"formula": "LaRuGeN", "space_group": "P4/nmm", "property": "electric field gradients and quadrupole couplings", "method": {"name": "r²SCAN", "program": "dft", "known_error": "In our tests on 74 crystals, 83 quadrupole couplings of various elements lay typically 10% from the measured ones, and within 25% four times in five, though small ones can be far off."}, "notes": ["The gradients are for atoms at rest. Vzz is the tensor's principal value of largest size. A coupling is the size of eQVzz/h, for the isotope's tabulated quadrupole moment Q (Stone, IAEA, INDC(NDS)-0833, 2021)."], "caution": "Some of these results are doubtful; see the notes after them.", "values": {"sites": {"La": {"Vzz_1e21_V_per_m2": -17.2, "asymmetry": 0.0, "isotope": "139La", "quadrupole_coupling_size_MHz": 85.9, "highest_NQR_line_MHz": 18.4}, "Ru": {"Vzz_1e21_V_per_m2": 8.09, "asymmetry": 0.0, "isotope": "101Ru", "quadrupole_coupling_size_MHz": 89.9, "highest_NQR_line_MHz": 27.0}, "Ge": {"Vzz_1e21_V_per_m2": 3.76, "asymmetry": 0.0, "isotope": "73Ge", "quadrupole_coupling_size_MHz": 17.8, "highest_NQR_line_MHz": 2.97}, "N": {"Vzz_1e21_V_per_m2": 1.39, "asymmetry": 0.0, "Vzz_axis": "along c (towards a neighbouring Ge)", "isotope": "14N", "quadrupole_coupling_size_MHz": 0.688, "highest_NQR_line_MHz": 0.516}}}, "structure": {"origin_choice": 2, "cell": {"a": 4.043, "c": 8.526}, "sites": [["La", "2c", 0.25, 0.25, 0.3462], ["Ru", "2a", 0.75, 0.25, 0], ["Ge", "2c", 0.25, 0.25, 0.8464], ["N", "2c", 0.25, 0.25, 0.6221]], "relaxed_in": "r²SCAN", "starting_structure": "a calculated one from the Alexandria database"}, "ground_state": {"method": "r²SCAN", "program": "dft", "energy_above_hull_meV_per_atom": 1, "magnetic_order": "none"}, "notes_on_the_results": {"notes": ["By Löwdin's projections, N's p orbital along the axis of Vzz holds 1.31 electrons, and the two across it 1.43 each on average. These counts move charge from anions to cations, so they compare only between sites with like neighbours, and to about 0.03 electron. In our tests an imbalance of under 0.2 electron followed the gradient poorly.", "At La, Ru and Ge, a coarser mesh of k-points may change the gradient by up to a quarter, or by 0.04 × 10²¹ V/m² where it is small."]}, "run_times": {"this_property": ["r²SCAN single point with electric field gradients (8 atoms, 2,744 k-points): 16 s on 16 vCPUs (AMD EPYC).", "r²SCAN single point with electric field gradients (8 atoms, 1,280 k-points): 25 s on 4 vCPUs (AMD EPYC).", "r²SCAN single point (8 atoms, 576 k-points): 23 s on 4 vCPUs (AMD EPYC).", "Together these used 7.5 vCPU-minutes."]}}